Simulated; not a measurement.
{"fragment": "Ti(N(CH3)2)2Cl2", "formula": "TiC4H12N2Cl2", "covered_by": "CH3*, 10 in the cell, or 7.1 a nm²", "face": "Al₃Ti(110)", "about": "Part of a network of reactions for the thermal atomic layer deposition of Al3Ti on itself. The slab was cut from the crystal at rev-vdW-DF2's lattice (a = 3.833, c = 8.610 Å), and is 8.1 Å thick, with its lowest 57% of atoms held and Al outermost. In rev-vdW-DF2 it had the lowest surface energy of 23 endings of 9 low-index faces that aren't polar, each in its smallest cell, at chemical potentials midway between those of the film's equilibria with its two neighbouring solids. In rev-vdW-DF2's tests of this slab with Cl, CO and an adatom, a finer k-mesh than the energies' moved an energy of adsorption by up to 0.03 eV (1.9%), a wider cell (where the site was the same) by 0.007 eV (0.5%), and more held layers by 0.07 eV (4.5%), where the percentages are of those energies' mean size.", "method": "Plane-wave PAW DFT in our DFT code. rev-vdW-DF2 made the structures and vibrations, from starts that learned potentials proposed, and r²SCAN+rVV10, optB88-vdW and RPBE are single points on those structures. optB88-vdW is close kin to rev-vdW-DF2, so their agreement shows little. RPBE has no dispersion, so it binds large fragments too weakly, to the slab and to each other. A star marks what is adsorbed. Energies are electronic, with no zero-point energy unless they say so. PET-MAD ran with D3 dispersion. The slab is Al66Ti18, with its lowest 48 atoms held, in a cell of 1.40 nm² by 30 Å, with a dipole correction. Its k-mesh is 2×2 shifted for structures and 3×3 shifted for energies, which are extrapolated from a Gaussian smearing of 0.2 eV. Each energy had a search for lower electronic states. rev-vdW-DF2's also tested for a magnet, and the other methods have spin only where it found one. In a bond or a structure the slab's atoms are marked (s) and the layer's (l), and z is from the slab's highest atom under the layer alone. Atoms count as bonded within 1.22 times the sum of their covalent radii plus 0.1 Å, and hollows of different stacking aren't told apart. Wavenumbers are with the slab held still, so by the reduced mass the stretch of a bond to one of its atoms is too low, by up to about half where that atom is much the lighter. The layer is held still too, so the stretch of a heavy atom's bond to one of its light atoms can be several times too low. The layer's copies are spectators, and whatever the equation names is added to them. Every structure has that same count, which stay whole on the slab but are arranged anew, and its energy is taken against the layer alone, as its own search arranged it, which needn't be the lowest way. What is added can squeeze the spectators into the rest of a small cell, which can cost more than on a wide face at this coverage. Only a metal atom that is added, bare or in a complex, may bond to spectators, and not if one of its ligands is their like. Any other bond to one counts as another species, and so as another step. Whether such a layer would form, or last at a process's temperature, isn't tested here.", "the_layer_alone_in_rev-vdW-DF2": {"copies_by_their_bonds": {"C to 1 Al": 10}}, "known_errors": ["Against 9 binding energies of H, O and small molecules on Ru, Rh and Ir, derived from measurements, the mean absolute error was 0.33 eV (29% of the mean size) in rev-vdW-DF2, 0.49 (43%) in r²SCAN+rVV10, 0.33 (29%) in optB88-vdW and 0.29 (25%) in RPBE. In rev-vdW-DF2, all of them were too strong. RPBE's error is mostly that of NH₃ and two alkanes, which it binds too weakly or not at all. In rev-vdW-DF2, 7 differences between them of over 0.2 eV (0.61 on average) were 25% off, and 100% had the right sign. So rev-vdW-DF2 missed our pass mark (0.2 eV and 25%, with differences under 50% off and 85% right in sign). Trends between faces are barely tested. No measured case had a halogen, a precursor or a large ligand, or was on Mo or a compound.", "In all 26 whole reactions that were checked against tabulated enthalpies (of metal halides, carbonyls and RuO₄), all four methods put the way from the gaseous precursor to the film too far uphill, by a mean 1.6 to 1.9 eV a molecule (47% to 57% of the mean size). Their spread doesn't show this error, and how it's shared among the steps is unknown.", "That check is of clean faces. Among spectators only two values were checked, water's binding among O on Ru and CO's barrier to burning among O on Rh (with 0.44 of a layer, against the measured 0.5), and the mean absolute error was 0.18 eV (20% of the mean size) in rev-vdW-DF2, 0.33 (37%) in r²SCAN+rVV10, 0.18 (21%) in optB88-vdW and 0.27 (30%) in RPBE. These are too few for a pass.", "A lower arrangement may exist. A fragment that is no step's reactant has seldom had such a start.", "Of 161 random states and tops on covered faces, a search twice as long from another seed found one lower by over 0.1 eV for 29 (18%), by 1.12 eV at most, and only a higher one for 25. It found one for 1 of the 2 that had none.", "In 14 random cases with no spin in the narrower cells, VASP's r²SCAN+rVV10 gave the saddles' heights over their two ends within 0.008 eV of this program's on average (1.0% of their mean size), and 0.04 eV at worst."], "search": "The learned potential PET-MAD relaxed 56 starts, and then 48 changes to the lowest. The starts brought the free molecule down onto the layer or into a hole in it, or took its poses from the clean face, so a lower form may lie behind a barrier. Some were set aside, as one of the slab's atoms left its site (9 starts). Another learned potential relaxed the lowest again. DFT relaxed 6 of the proposed structures.", "reaction": "Ti(N(CH3)2)2Cl2(g) → Ti(N(CH3)2)2Cl2*", "its_energy_eV": {"covered": {"rev-vdW-DF2": -0.46, "r²SCAN+rVV10": -0.51, "optB88-vdW": -0.66, "RPBE": 0.2, "range": "0.86 eV, 188% of their mean size (0.20 eV without RPBE)", "signs": "differ, but only by RPBE's"}, "clean": {"rev-vdW-DF2": -2.17, "r²SCAN+rVV10": -2.3, "optB88-vdW": -2.23, "RPBE": -0.17}}, "rise_from_the_clean_face_eV": {"rev-vdW-DF2": 1.71, "r²SCAN+rVV10": 1.8, "optB88-vdW": 1.57, "RPBE": 0.37, "range": "1.43 eV, 105% of their mean size (0.23 eV without RPBE)", "signs": "agree"}, "in_rev-vdW-DF2": {"bonded": "it lies clear of the slab", "bonded_on_the_clean_face": "Ti to 4 Al and 1 Ti; N to 1 Al (×2); Cl to 1 Al (×2)", "bonds_to_the_slab_Å": "none, and the nearest contact is 4.60 Å", "own_bonds_Å": {"Ti1–N6": 1.87, "C2–N6": 1.45, "N6–C7": 1.46, "Ti1–N15": 1.88, "C11–N15": 1.45, "N15–C16": 1.46, "Ti1–Cl20": 2.25, "Ti1–Cl21": 2.25}, "bader_charge_e": "not given, as its basins were doubtful", "work_function_eV": {"the_layer_alone": 4.74, "with_it": 4.91}, "wavenumbers_cm-1": "15 21 31 37 42 44 66 74 99 101 111 112 130 148 188 193 214 223 236 290 306 312 330 392 452 578 597 936 941 1040 1042 1050 1053 1098 1104 1137 1147 1244 1245 1385 1391 1410 1412 1415 1417 1430 1434 1435 1436 1455 1457 2880 2884 2886 2890 2920 2926 2934 2936 2980 2993 3024 3031", "to_the_nearest_spectators_Å": ["H12–H(l) 2.21", "H3–H(l) 2.41", "H17–H(l) 2.42"], "structure_Å": "Ti1 0.00 0.00 6.04; C2 -0.59 2.89 5.41; H3 -1.30 2.44 4.70; H4 0.09 3.56 4.84; H5 -1.16 3.51 6.12; N6 0.16 1.86 6.11; C7 1.09 2.38 7.10; H8 1.84 3.03 6.63; H9 0.55 2.97 7.87; H10 1.61 1.56 7.61; C11 2.91 0.01 5.16; H12 3.28 -0.30 4.16; H13 3.70 -0.26 5.89; H14 2.79 1.10 5.16; N15 1.67 -0.65 5.48; C16 1.76 -2.11 5.47; H17 2.08 -2.48 4.49; H18 2.48 -2.46 6.24; H19 0.78 -2.56 5.70; Cl20 -0.34 -0.81 8.12; Cl21 -1.61 -0.64 4.60; H(l) 3.56 -1.75 2.52; H(l) -1.48 1.67 2.42; H(l) 0.92 -1.67 2.52"}, "notes": ["Ti(N(CH3)2)2Cl2* is bound differently on the clean face (Ti to 4 Al and 1 Ti; N to 1 Al (×2); Cl to 1 Al (×2)), so the two faces' values are of unlike states."], "doubts": ["Some of these results are doubtful; see the notes after them."], "notes_on_the_results": {"doubts": ["In rev-vdW-DF2 1 of 6 starts of Ti(N(CH3)2)2Cl2* didn't stay as they were. The lowest of those moved an atom of the surface by 2.3 Å, 0.61 eV below the given state, which may be short-lived.", "The layer itself may not last. In rev-vdW-DF2 a structure of it in which one of the slab's atoms left its site lay 0.38 eV lower, and was set aside."]}, "run_times": ["a search for a fragment's layers with the learned potential PET-MAD (172 atoms): 10,396 s on 16 vCPUs (AMD EPYC).", "anneals by molecular dynamics, and relaxations with a learned potential, and not DFT (124 atoms): 43 s on one shared H100.", "relaxations with a learned potential, and not DFT, 2 runs (124 to 145 atoms): 2 to 3 s each on one shared H100.", "rev-vdW-DF2 relaxation of a slab in our DFT code, 10 runs (124 to 145 atoms): 133 to 807 s each on 16 vCPUs (AMD EPYC, Intel Xeon).", "rev-vdW-DF2 single point on a slab in our DFT code, with a search for lower electronic states, 4 runs (124 to 145 atoms): 26 to 340 s each on 16 vCPUs (AMD EPYC, Intel Xeon).", "a search for a fragment's poses with the learned potential PET-MAD (105 atoms): 1,803 s on 16 vCPUs (Intel Xeon).", "a search for a fragment's poses among spectators with the learned potential PET-MAD (145 atoms): 914 s on 16 vCPUs (AMD EPYC).", "r²SCAN+rVV10 single point on a slab in our DFT code, with a search for lower electronic states, 2 runs (124 to 145 atoms): 153 to 296 s each on 16 vCPUs (AMD EPYC, Intel Xeon).", "optB88-vdW single point on a slab in our DFT code, with a search for lower electronic states, 2 runs (124 to 145 atoms): 45 to 77 s each on 16 vCPUs (AMD EPYC).", "RPBE single point on a slab in our DFT code, with a search for lower electronic states, 2 runs (124 to 145 atoms): 34 to 62 s each on 16 vCPUs (AMD EPYC, Intel Xeon).", "rev-vdW-DF2 force constants of an adsorbate by finite differences in our DFT code, 4 runs (145 atoms): 525 to 749 s each on 16 vCPUs (AMD EPYC, Intel Xeon)."]}